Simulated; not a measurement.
{"formula": "C18H16FN", "space_group": "P-1", "property": "refractive index and optical absorption", "method": {"name": "r²SCAN+rVV10 by independent particles, moved to HSE06's gap, without excitons, local fields, phonons or spin–orbit coupling", "program": "dft", "known_error": "In our tests on three crystals of molecules or rare-gas atoms the refractive index was 6 to 9% too high, partly because their relaxed cells are denser than the measured ones."}, "notes": ["Local fields, which are strong in a molecule or a molecular ion, would lower the index most along its bonds, and can halve the birefringence.", "The onsets rest on HSE06's gap, which is too narrow in such crystals, and leave out excitons, which lower a real edge and so take back much of that error, or reverse it. In our two tests, that gap lay 0.3 and 0.4 eV above the measured edge of absorption.", "Coordinates of k are in the reciprocal axes of the conventional cell.", "The remaining notes are on the crystal's structure and ground state.", "In a crystal of molecules, the gap in r²SCAN+rVV10 was typically 35 to 45% narrower than by G₀W₀ in our tests."], "structure": {"cell": {"a": 8.635, "b": 9.521, "c": 9.567, "alpha": 108.84, "beta": 100.36, "gamma": 114.41}, "sites": [["C", "2i", 0.0256, 0.1159, 0.2704], ["C", "2i", 0.028, 0.2051, 0.4187], ["C", "2i", 0.1081, 0.7642, 0.3708], ["C", "2i", 0.1118, 0.8693, 0.5291], ["C", "2i", 0.119, 0.0505, 0.8239], ["C", "2i", 0.1726, 0.6396, 0.3832], ["C", "2i", 0.1934, 0.5414, 0.2299], ["C", "2i", 0.232, 0.6357, 0.1284], ["C", "2i", 0.244, 0.7967, 0.1725], ["C", "2i", 0.2557, 0.0361, 0.6289], ["C", "2i", 0.261, 0.5651, 0.9907], ["C", "2i", 0.2602, 0.1287, 0.777], ["C", "2i", 0.2829, 0.8807, 0.0762], ["C", "2i", 0.3008, 0.6489, 0.8958], ["C", "2i", 0.311, 0.8077, 0.9394], ["C", "2i", 0.3564, 0.5266, 0.2949], ["C", "2i", 0.3584, 0.7275, 0.5176], ["C", "2i", 0.4465, 0.6298, 0.4495], ["H", "2i", 0.0341, 0.3132, 0.7127], ["H", "2i", 0.069, 0.5436, 0.4055], ["H", "2i", 0.0705, 0.4146, 0.1566], ["H", "2i", 0.1314, 0.1742, 0.2276], ["H", "2i", 0.141, 0.3354, 0.4947], ["H", "2i", 0.198, 0.9706, 0.3166], ["H", "2i", 0.251, 0.4404, 0.9578], ["H", "2i", 0.2901, 1.0043, 0.1096], ["H", "2i", 0.322, 0.5902, 0.7887], ["H", "2i", 0.3404, 0.8757, 0.8673], ["H", "2i", 0.3426, 0.7237, 0.6274], ["H", "2i", 0.3671, 0.0957, 0.592], ["H", "2i", 0.3735, 0.2575, 0.8554], ["H", "2i", 0.3974, 0.4478, 0.2188], ["H", "2i", 0.4416, 0.8642, 0.5475], ["H", "2i", 0.4278, 0.3533, 0.481], ["N", "2i", 0.223, 0.8746, 0.3123], ["F", "2i", 0.1224, 0.1408, 0.9679]], "relaxed_in": "r²SCAN+rVV10", "starting_structure": "a measured one from the Crystallography Open Database"}, "values": {"refractive_index_at_long_wavelengths": 1.79, "electronic_permittivity": 3.19, "refractive_index_at_589_nm": 1.83, "refractive_index_at_589_nm_by_polarisation": {"at 30° from a": 1.66, "at 36° from b": 1.83, "at 33° from c": 1.99}, "birefringence_at_long_wavelengths": 0.295, "birefringence_at_589_nm": 0.332, "abbe_number": 24, "onset_of_direct_absorption_at_1_per_μm_eV": 4.09, "onset_above_band_gap_eV": 0.0, "onset_of_direct_absorption_at_10_per_μm_eV": 4.37, "direct_absorption_at_589_nm_per_μm": 0, "efficiency_of_an_ideal_solar_cell_0.5_μm_thick_by_direct_absorption_percent": 0.0}, "ground_state": {"method": "r²SCAN+rVV10", "program": "dft", "energy_above_hull_meV_per_atom": 201, "magnetic_order": "none"}, "notes_on_the_results": {"notes": ["Every transition is moved up by 0.82 eV, which makes the least direct gap 4.09 eV, as in HSE06. That is also its band gap, to within 0.02 eV.", "The transition across r²SCAN+rVV10's least direct gap, at the zone-boundary point k = (0, 0, 0.5), is weak: its Kane energy 2|p|²/m is 0.35 eV, as a mean over polarisations. The first transition at that point whose mean Kane energy is 1 eV or more lies 1.54 eV higher.", "Some polarisation reaches 1 per μm at 4.09 eV, and at 4.21 eV all of them do, a spread of 0.12 eV. The first polarisation lies at 27° from c and the last at 40° from a, 85° apart.", "Up to 11 eV, the mean ε₂, smoothed by 0.1 eV, has peaks of 0.90 at 4.4 eV, 1.4 at 5.0 eV, 4.7 at 5.6 eV and 5.7 at 6.0 eV.", "The remaining notes are on the crystal's structure and ground state.", "Its volume ends 6% smaller than in the measured structure from which it began. The calculation leaves out thermal and zero-point expansion."]}, "run_times": {"this_property": ["HSE06 single point with band energies (72 atoms, 8 k-points, bands at 4 k-points): 21 s on 16 vCPUs (AMD EPYC).", "r²SCAN+rVV10 single point with independent-particle optics (72 atoms, 36 k-points, 262 bands, k·p interpolation between the k-points): 49 s on 16 vCPUs (AMD EPYC).", "r²SCAN+rVV10 single point with independent-particle optics (72 atoms, 36 k-points, 1 k-point for the optics, 98 empty bands): 55 s on 16 vCPUs (Intel Xeon).", "Together these used 33 vCPU-minutes."]}}